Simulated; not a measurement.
{"formula": "DyNiSb2", "space_group": "P4/nmm", "property": "Raman spectrum", "method": {"name": "harmonic modes at Γ, from force constants by perturbation theory in r²SCAN", "program": "Our DFT code, with our own scripts for the modes and their symmetries", "known_error": "In our tests on 8 metals, half of 23 measured Raman lines were met within 2.1%, but three were 13 to 15% off; none of those crystals had an imaginary mode at Γ."}, "notes": ["Only a few kinds of bond are examined in naming a mode's motion, so it may also stretch others.", "The lines' areas aren't calculated.", "A negative frequency is an imaginary one.", "The k-points can move a metal's low modes far: in our tests a denser mesh raised one by half in one metal, and made a large imaginary one real in another.", "Wavevectors q are in the reciprocal axes of the conventional cell.", "Our tests of these vibrations against measurement had no crystal with a partly filled 4f shell in the core.", "The values leave out spin–orbit coupling.", "The remaining notes are on the crystal's structure and ground state.", "Dy is calculated as trivalent, with its 4f electrons held in the core, so their moment and levels are left out. Its PAW file is pslibrary's, regenerated with an added f projector that was set by agreement with VASP.", "The ground state's values with spin–orbit coupling are our DFT code's without it, plus the changes that VASP finds in r²SCAN, since our DFT code can't add it with our PAW files that hold 4f electrons in the core."], "caution": "Some of these results are doubtful; see the notes after them.", "values": {"lines_allowed_by_symmetry": 8, "strongest_line_cm-1": null, "strongest_line_percent_of_area": null, "strongest_line_efficiency_1e-9_per_cm_per_sr": null, "total_efficiency_1e-9_per_cm_per_sr": null, "lines": [{"frequency_cm-1": -24, "symmetry": "Eg", "kinetic_energy_and_motion": "Sb 47%, Ni 44%"}, {"frequency_cm-1": 80, "symmetry": "Eg", "kinetic_energy_and_motion": "Dy 83%"}, {"frequency_cm-1": 95, "symmetry": "A1g", "kinetic_energy_and_motion": "Dy 99%"}, {"frequency_cm-1": 109, "symmetry": "B1g", "kinetic_energy_and_motion": "Sb 100%"}, {"frequency_cm-1": 121, "symmetry": "Eg", "kinetic_energy_and_motion": "Sb 94%"}, {"frequency_cm-1": 138, "symmetry": "A1g", "kinetic_energy_and_motion": "Sb 99%"}, {"frequency_cm-1": 155, "symmetry": "B1g", "kinetic_energy_and_motion": "Ni 100%; stretches Ni–Sb"}, {"frequency_cm-1": 210, "symmetry": "Eg", "kinetic_energy_and_motion": "Sb 52%, Ni 46%; stretches Ni–Sb"}], "optical_modes_by_where_symmetry_allows_them": {"Raman": "2A1g + 2B1g + 4Eg", "infrared": "3A2u + 3Eu"}}, "structure": {"origin_choice": 2, "cell": {"a": 4.331, "c": 9.403}, "sites": [["Dy", "2c", 0.25, 0.25, 0.2384], ["Ni", "2a", 0.75, 0.25, 0], ["Sb", "2b", 0.75, 0.25, 0.5], ["Sb", "2c", 0.25, 0.25, 0.8616]], "relaxed_in": "r²SCAN", "starting_structure": "a calculated one from the Materials Project"}, "ground_state": {"method": "r²SCAN", "program": "our DFT code", "energy_above_hull_meV_per_atom": 62, "magnetic_order_without_4f_moments": "none"}, "notes_on_the_results": {"notes": ["In r²SCAN the crystal has no gap, so any laser would be in resonance.", "An imaginary frequency means that in r²SCAN the crystal would distort along that vibration. Moving the atoms along the vibration at 24i cm⁻¹ would lower the space group to C2/m or P2_1/m, or further, depending on how its components are combined.", "Its harmonic spectrum, by frozen waves, has a mode of 42i cm⁻¹ at q = (1/4, 1/4, 1/4), so the crystal may distort at 0 K, and all of this is for the undistorted structure."]}, "run_times": {"this_property": ["Our DFT code, r²SCAN DFPT Γ-point phonons with their ground state (8 atoms, 486 k-points): 6.7 min on 16 vCPUs (Intel Xeon)."]}}